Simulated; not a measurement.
{"formula": "Ag2MgScF7", "space_group": "Imm2", "property": "Seebeck coefficient against doping and temperature", "of": {"carriers": "holes"}, "method": {"name": "Boltzmann equation at a constant relaxation time, on r²SCAN's bands with spin–orbit coupling", "program": "The DFT code and BoltzTraP2 26.3.1", "known_error": "In our only tests with gaps over 1 eV in r²SCAN, on three oxides and TiCoSb, whose gaps reach 2.2 eV, it fell short of all 14 measured coefficients, typically by a third."}, "notes": ["BoltzTraP2 interpolated the bands from 79 k-points that symmetry leaves distinct, and misses further points near the edges by about 1 meV.", "Each mass is that of one parabolic band with as many holes and the same conductivity or Seebeck coefficient.", "The values without an axis are for grains of all orientations side by side.", "While one sign of carrier conducts, the coefficient depends on how the relaxation time changes with energy, and not on its length. The second set of values has scattering in proportion to the density of states, which in doped crystals missed measurements by more, nearly always falling short, and sometimes had the wrong sign.", "Doping only moves the Fermi level in the static crystal's bands, which is crude at 10²¹ per cm³. Phonon drag and polarons are left out, and whether the crystal can be so doped or so heated isn't calculated.", "The remaining notes are on the crystal's structure and ground state.", "r²SCAN puts Cu's and Ag's filled d levels too high, so such a compound's gap is typically 1 to 2 eV too narrow, and can close."], "caution": "Some of these results are doubtful; see the notes after them.", "structure": {"cell": {"a": 7.408, "b": 10.487, "c": 7.779}, "sites": [["Ag", "4c", 0.2431, 0, 0], ["Ag", "4d", 0, 0.2632, 0.2132], ["Mg", "4c", 0.2483, 0, 0.4644], ["Sc", "4d", 0, 0.2482, 0.7166], ["F", "2a", 0, 0, 0.3841], ["F", "2b", 0, 0.5, 0.0402], ["F", "4d", 0, 0.1535, 0.9452], ["F", "4d", 0, 0.349, 0.4921], ["F", "8e", 0.1983, 0.1325, 0.6393], ["F", "8e", 0.1995, 0.3674, 0.7884]], "relaxed_in": "r²SCAN", "starting_structure": "a calculated one from the Materials Cloud three-dimensional crystals database, as copied in the data set Massive Atomic Diversity"}, "values": {"net_doping_per_cm3": [1e+18, 1e+19, 1e+20, 1e+21], "seebeck_coefficient_microvolt_per_K": {"300 K": [790, 592, 393, 194], "600 K": [817, 618, 419, 217], "900 K": [832, 633, 435, 233]}, "seebeck_coefficient_with_scattering_by_density_of_states_microvolt_per_K": {"300 K": [755, 557, 359, 169], "600 K": [815, 617, 418, 220], "900 K": [844, 645, 447, 248]}, "seebeck_coefficient_by_axis_microvolt_per_K": {"a": {"300 K": [812, 614, 415, 219], "600 K": [836, 638, 439, 238], "900 K": [856, 658, 459, 258]}, "b": {"300 K": [771, 572, 374, 181], "600 K": [815, 616, 418, 217], "900 K": [828, 630, 431, 229]}, "c": {"300 K": [782, 584, 385, 182], "600 K": [802, 604, 405, 201], "900 K": [811, 612, 414, 210]}}, "conductivity_over_relaxation_time_1e18_per_ohm_m_s": {"300 K": [0.0012, 0.012, 0.12, 1.1], "600 K": [0.00069, 0.0069, 0.068, 0.63], "900 K": [0.00048, 0.0048, 0.048, 0.45]}, "conductivity_over_relaxation_time_by_axis_1e18_per_ohm_m_s": {"a": {"300 K": [0.0011, 0.011, 0.11, 1.1], "600 K": [0.00077, 0.0077, 0.077, 0.73], "900 K": [0.0006, 0.006, 0.06, 0.57]}, "b": {"300 K": [0.00049, 0.0049, 0.048, 0.4], "600 K": [0.00026, 0.0026, 0.026, 0.24], "900 K": [0.00018, 0.0018, 0.018, 0.17]}, "c": {"300 K": [0.002, 0.02, 0.2, 1.8], "600 K": [0.001, 0.01, 0.1, 0.93], "900 K": [0.00067, 0.0067, 0.066, 0.61]}}, "fermi_level_below_the_valence_band_top_eV": {"300 K": [-0.19, -0.13, -0.07, -0.01], "600 K": [-0.43, -0.31, -0.19, -0.07], "900 K": [-0.67, -0.49, -0.32, -0.13]}, "conductivity_mass_in_electron_masses": {"300 K": [23, 23, 24, 26], "600 K": [41, 41, 41, 45], "900 K": [59, 59, 59, 63]}, "seebeck_mass_in_electron_masses": {"300 K": [9.9, 9.9, 9.9, 9.1], "600 K": [6.1, 6.1, 6.1, 5.6], "900 K": [4.6, 4.6, 4.5, 4.2]}, "highest_power_factor_over_relaxation_time_1e10_W_per_m_K2_s": {"300 K": 4.1, "600 K": 3.0, "900 K": 2.4}, "doping_at_that_power_factor_per_cm3": {"300 K": 1e+21, "600 K": 1e+21, "900 K": 1e+21}, "seebeck_coefficient_at_that_power_factor_microvolt_per_K": {"300 K": 198, "600 K": 217, "900 K": 233}, "gap_of_these_bands_eV": 2.44}, "ground_state": {"method": "r²SCAN", "program": "dft", "energy_above_hull_meV_per_atom": 8, "magnetic_order": "none"}, "notes_on_the_results": {"notes": ["The holes are so heavy that they may hop rather than move in bands, which the calculation assumes.", "The bands have a gap of 2.44 eV, against a gap of 2.51 eV without spin–orbit coupling.", "Within 0.3 eV of their top, the valence bands have maxima at the zone-boundary point k = (0.5, 0, 0.5) (2 valleys), at the zone-boundary point k = (0.5, 0.5, 0.5) (2 valleys, in one spin–orbit branch, 0.04 eV lower), at the zone-boundary point k = (0.5, 0.5, 0.5) (one valley, in one spin–orbit branch, 0.04 eV lower) and at the zone-boundary point k = (0, 1, 0) (one valley, 0.28 eV lower). Here k is in the reciprocal axes of the conventional cell. Valleys with a barrier of under 15 meV between them count as one. Where the coupling parts the spins, a valley that is named for a point may lie beside it.", "The highest power factor is sought among the dopings of 10¹⁷ to 10²¹ per cm³ that give the coefficient the carriers' own sign, and leave the Fermi level within 0.5 eV of the gap. At 600 and 900 K it is still rising at one of those limits."]}, "run_times": {"this_property": ["r²SCAN+SOC single point with band energies, 3 runs (22 atoms, 3×3×3 k-mesh): from 23 s (bands at 21 k-points) to 56 s (bands at 71 k-points) on 16 vCPUs (AMD EPYC), summing to 1.8 min.", "BoltzTraP2, band interpolation and Boltzmann transport (22 atoms, 34 bands, 79 irreducible k-points): 7 s on 4 vCPUs (Intel Xeon).", "BoltzTraP2, band interpolation and search for valleys (22 atoms, 34 bands, 79 irreducible k-points): 2 s on 4 vCPUs (Intel Xeon).", "Together these used 29 vCPU-minutes."]}}